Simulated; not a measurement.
{"formula": "KCo5Se8", "space_group": "C2/m", "property": "band gap", "method": {"name": "HSE06, without phonons or spin–orbit coupling, but for the values that name the coupling", "program": "dft", "known_error": "In our tests on eight compounds of Cr, Fe, Co or Ni without moments, HSE06's gap was always wider than the measured one, by 0.5 to 2.3 eV, about as much as it lay above plain r²SCAN's."}, "notes": ["If this gap lies between the filled and the empty d levels of Co, HSE06 may overstate it, since in pyrite it sets such levels over 1 eV farther apart than GW does (Zhang and Jiang, 2021, Front. Chem. 9, 747972).", "HSE06's band edges were sought on its k-mesh, at points where the ground state's bands lie at or near their edges, and where its own levels pointed to a narrower gap. So a place that symmetry doesn't fix is usually taken from those bands, and is only rough.", "The change that spin–orbit coupling makes to the gap is from HSE06 made self-consistent with it.", "Coordinates of k are in the reciprocal axes of the conventional cell."], "structure": {"cell": {"a": 18.247, "b": 3.528, "c": 8.505, "beta": 105.93}, "sites": [["K", "2a", 0, 0, 0], ["Co", "2d", 0, 0.5, 0.5], ["Co", "4i", 0.1596, 0, 0.4785], ["Co", "4i", 0.2041, 0, 0.8245], ["Se", "4i", 0.0758, 0, 0.642], ["Se", "4i", 0.2608, 0, 0.3462], ["Se", "4i", 0.3241, 0, 0.0161], ["Se", "4i", 0.4138, 0, 0.6674]], "relaxed_in": "r²SCAN", "starting_structure": "a calculated one from the Alexandria database"}, "values": {"band_gap_eV": 0.55, "gap_type": "indirect", "valence_top_at": "Γ", "conduction_bottom_at": "near k = (0, 0.4, 0.5)", "least_direct_gap_eV": 0.96, "least_direct_gap_at": "near k = (0.12, 0.08, 0.03)", "band_gap_with_spin_orbit_eV": 0.46, "least_direct_gap_with_spin_orbit_eV": 0.89}, "ground_state": {"method": "r²SCAN", "program": "dft", "energy_above_hull_meV_per_atom": 21, "band_gap_eV": 0.09, "magnetic_order": "none"}, "run_times": {"this_property": ["HSE06 single point with band energies, 18 runs (14 atoms): from 14 s (25 k-points, bands at 5 k-points) to 1.7 min (80 k-points, bands at 15 k-points) on 16 vCPUs, summing to 13 min.", "HSE06 single point, 3 runs (14 atoms): from 10 s (25 k-points) to 51 s (80 k-points) on 16 vCPUs, summing to 87 s.", "r²SCAN+SOC single point with band energies (14 atoms, 60 k-points, with a search for the band edges over many further k-points): 80 s on 16 vCPUs (Intel Xeon).", "HSE06+SOC single point with band energies, 4 runs (14 atoms, 36 k-points): from 2.2 min (bands at 2 k-points) to 5.6 min (bands at 15 k-points) on 32 vCPUs (Intel Xeon), summing to 17 min.", "Together these used 13 vCPU-hours."]}}